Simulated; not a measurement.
{"formula": "YCoIn4", "space_group": "Pmma", "property": "relaxed structure and formation energy", "method": {"name": "r²SCAN", "program": "dft", "known_error": "On magnetic metals in our tests, it missed measured formation enthalpies by 0.08 eV per atom and volumes by 2% on average. Its competing phases and elements may have used any of our builds. Put on one zero, their energies agreed within 0.13 meV per atom in nine of ten, but about one magnetic run in fifty ended in another state."}, "notes": ["A learned potential took the relaxation's first steps, and DFT finished it. No distortion of lower symmetry was looked for, except any that an order of spins or orbitals brings, so the crystal may be unstable against one.", "The hull is built from a list of measured and predicted phases of these elements, in the same method. Most of those were relaxed by a learned potential and then loosely by DFT, which in a few left the potential's cell as it was.", "In our tests the cohesive energies of 22 transition metals missed by 0.4 eV per atom on average, and a compound carries its elements' errors in proportion.", "The states at the Fermi level are averaged over about 0.1 eV.", "A label such as In1 counts that element's sites, in the structure's order.", "The formation energy is relative to hcp Y (ferromagnetic in r²SCAN, unlike the real metal; the moments lower that metal by about 40 meV per Y atom), ferromagnetic fcc Co (lower in r²SCAN than its usual form) and tetragonal In.", "Our list of phases has no other structure of this formula, so none was compared.", "r²SCAN puts the magnetic metals Cr, Fe and Co too low in energy beside many of their compounds, so one that has been made can seem unstable, most of all where that element is among its competing phases. In our tests, the formation energies of CoSb, Co₂P, Zr₂Co, HfCo₂, FeGe, FeSi and Cr₃Si lay about 0.1 to 0.2 eV per atom above measured ones, but those of Pt's alloys with Cr or Fe (CrPt₃, FePt, FePt₃ and Fe₃Pt) lay about as far below."], "caution": "Some of these results are doubtful; see the notes after them.", "structure": {"cell": {"a": 8.438, "b": 4.257, "c": 7.229}, "sites": [["Y", "2e", 0.25, 0, 0.3953], ["Co", "2e", 0.25, 0, 0.8027], ["In", "2a", 0, 0, 0], ["In", "2f", 0.25, 0.5, 0.0644], ["In", "4j", 0.0705, 0.5, 0.6829]], "relaxed_in": "r²SCAN", "before_relaxation": {"source": "a calculated one from the Alexandria database", "space_group": "Pmma", "cell": {"a": 8.48, "b": 4.274, "c": 7.285}, "sites": [["Y", "2e", 0.25, 0, 0.398], ["Co", "2e", 0.25, 0, 0.8013], ["In", "2a", 0, 0, 0], ["In", "2f", 0.25, 0.5, 0.066], ["In", "4j", 0.0689, 0.5, 0.6838]]}}, "values": {"formation_energy_eV_per_atom": -0.252, "energy_above_hull_meV_per_atom": 104, "cohesive_energy_eV_per_atom": 3.33, "band_gap_eV": 0.0, "states_at_fermi_level_per_eV_per_atom": 0.21, "unenhanced_sommerfeld_coefficient_mJ_per_K2_per_mol_of_atoms": 0.5, "density_g_per_cm3": 7.76, "volume_Å3_per_atom": 21.64, "magnetic_order": "antiferromagnetic", "kind_of_order_is_decided_in_this_method": true, "net_moment_μB_per_formula_unit": 0.0, "dimensions_of_bonding": 3, "is_polar": false, "nearest_neighbours_Å": {"Co–In": 2.55, "Y–Co": 2.94}, "neighbours": {"Y": "1 Co at 2.94 Å and 12 In at 3.20 to 3.55 Å", "Co": "8 In (2 at 2.55, 4 at 2.75 and 2 at 2.85 Å) and 1 Y at 2.94 Å", "In1": "2 Co at 2.55 Å (180° apart), 8 In (4 at 3.03 and 4 at 3.18 Å) and 2 Y at 3.55 Å [cuboctahedron]", "In2": "2 Co at 2.85 Å, 8 In (4 at 3.03, 2 at 3.15 and 2 at 3.26 Å) and 2 Y at 3.20 Å [distorted cuboctahedron]", "In3": "2 Co at 2.75 Å, 6 In at 2.90 to 3.26 Å and 4 Y (2 at 3.34 and 2 at 3.49 Å)"}, "lowest_mixture_of_other_formulas": [{"formula": "Y2CoIn8", "space_group": "P4/mmm", "share_of_atoms": 0.917, "formation_energy_eV_per_atom": -0.388, "structure_is_from": "the Materials Project"}, {"formula": "Co", "share_of_atoms": 0.083}], "energy_above_that_mixture_meV_per_atom": 104}, "notes_on_the_results": {"notes": ["Only some starts reach its moments, and DFT often gives such a metal moments that the real one lacks, so this one's may not be real.", "Its electrons could fill whole bands, but these overlap the next by at least 0.73 eV."]}, "run_times": {"relaxation_and_ground_state": ["The learned potential PET-OMat, first guess at the structure, which DFT may not use (12 atoms): 9 s on 4 vCPUs (AMD EPYC).", "r²SCAN single point, 10 runs (12 atoms): from 12 s (160 k-points, light settings) to 52 s (144 k-points, spin-polarised, light settings) on 4 vCPUs (Intel Xeon), summing to 4.2 min.", "r²SCAN single point, 13 runs: from 17 s (12 atoms, 360 k-points) to 2.8 min (24 atoms, 72 k-points, spin-polarised, light settings) on 16 vCPUs (Intel Xeon), summing to 15 min.", "r²SCAN relaxation, 4 runs: from 15 s (12 atoms, 168 k-points, 4 steps) to 47 s (24 atoms, 96 k-points, spin-polarised, 5 steps) on 16 vCPUs (Intel Xeon), summing to 98 s.", "r²SCAN single point with band energies, 3 runs (24 atoms, 180 k-points, spin-polarised): from 40 s (bands at 10 k-points) to 2.3 min (bands at 114 k-points) on 16 vCPUs (Intel Xeon), summing to 4.1 min.", "Together these used 5.7 vCPU-hours."]}}